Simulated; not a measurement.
{"formula": "MnV2Se4S2", "space_group": "R3m", "property": "phonon spectrum", "method": {"name": "harmonic phonons by finite displacements in r²SCAN+rVV10", "program": "The DFT code for the forces and phonopy 4.13 for the interpolation, with our own scripts for the force constants and sums", "known_error": "In our tests on crystals that r²SCAN makes magnetic metals, the highest optical frequency at Γ, without any longitudinal shift, was typically 4% from the measured one and at worst 19% (12 crystals), but it gave a stable ferromagnet (hcp Co) a large imaginary mode in two programs."}, "notes": ["The force constants are from frozen waves at 4 distinct wavevectors, on a superlattice that is at least 6 Å across. The softest waves were calculated again with more k-points.", "The electrons are smeared by 0.15 eV, which weakens any anomaly that comes from the Fermi surface.", "The sums over the modes are given whether or not the crystal survives to each temperature, and leave out anharmonicity, thermal expansion, the electrons' part and the spins' part.", "The forces are those of its calculated ferrimagnetic order at 0 K.", "The k-points can move a metal's low modes far: in our tests a denser mesh raised one by half in one metal, and made a large imaginary one real in another.", "An instability that the Fermi surface causes between the calculated wavevectors could be missed, as could a weak one to a uniform strain.", "The Debye temperature is that of a Debye spectrum with the same mean frequency, and can lie far from the usual one, which rests on the sound waves.", "The dispersion's lines are in the reciprocal axes of the conventional cell, and run from Γ up to the wave that doubles the primitive cell. A point with * is interpolated, which is least sure for the lowest branches, and can make a real mode imaginary. On a superlattice under 10 Å across, a low mode with * can be off by half or more, as one was in our test of HfVGe.", "Wavevectors q are in the reciprocal axes of the conventional cell.", "The remaining notes are on the crystal's structure and ground state.", "Without a U, r²SCAN+rVV10 can turn an insulating sulfide or selenide with moments into a metal, as r²SCAN did GaV₄S₈ in our tests, though most such metals had no gap in HSE06 either.", "r²SCAN+rVV10 can give a metal moments that are too large, or that the real one lacks, and can choose the wrong order."], "caution": "Some of these results are doubtful; see the notes after them.", "values": {"has_imaginary_modes": null, "highest_frequency_cm-1": 357, "optical_frequencies_at_gamma_cm-1": [20, 20, 25, 25, 40, 49, 126, 126, 128, 128, 184, 184, 226, 229, 265, 265, 279, 279, 280, 280, 313, 346, 354, 357], "frequencies_at_zone_boundary_cm-1": {"q = (0, 0, 3/2)": [11, 11, 13, 13, 23, 27, 27, 27, 53, 126, 126, 128, 128, 184, 184, 226, 229, 265, 265, 279, 279, 280, 280, 310, 346, 353, 357], "q = (1/2, 0, 1/2)": [109, 111, 115, 119, 130, 134, 146, 147, 165, 169, 171, 178, 180, 183, 191, 194, 195, 234, 261, 265, 267, 282, 282, 286, 327, 327, 348], "q = (0, 1/2, 1)": [109, 111, 115, 119, 130, 134, 146, 147, 166, 169, 171, 178, 180, 183, 191, 194, 195, 234, 261, 265, 267, 282, 282, 286, 327, 327, 348]}, "dispersion_cm-1": {"(ζ, 0, 0)": {"ζ = 0": [0, 0, 0, 20, 20, 25, 25, 40, 49, 126, 126, 128, 128, 184, 184, 226, 229, 265, 265, 279, 279, 280, 280, 313, 346, 354, 357], "ζ = 3/4*": [66, 67, 77, 79, 86, 91, 103, 125, 126, 137, 138, 161, 162, 188, 204, 205, 217, 231, 264, 281, 281, 307, 307, 314, 316, 318, 333], "ζ = 3/2": [109, 111, 115, 119, 130, 134, 146, 147, 166, 169, 171, 178, 180, 183, 191, 194, 195, 234, 261, 265, 267, 282, 282, 286, 327, 327, 348]}, "(ζ, ζ, 0)": {"ζ = 0": [0, 0, 0, 20, 20, 25, 25, 40, 49, 126, 126, 128, 128, 184, 184, 226, 229, 265, 265, 279, 279, 280, 280, 313, 346, 354, 357], "ζ = 1/3*": [121, 122, 126, 137, 157, 158, 158, 160, 162, 168, 169, 171, 173, 177, 178, 196, 219, 238, 250, 251, 263, 265, 298, 299, 318, 318, 346], "ζ = 1/2": [109, 111, 115, 119, 130, 134, 146, 147, 166, 169, 171, 178, 180, 183, 191, 194, 195, 234, 261, 265, 267, 282, 282, 286, 327, 327, 348]}, "(0, 0, ζ)": {"ζ = 0": [0, 0, 0, 20, 20, 25, 25, 40, 49, 126, 126, 128, 128, 184, 184, 226, 229, 265, 265, 279, 279, 280, 280, 313, 346, 354, 357], "ζ = 3/4*": [6, 6, 12, 17, 17, 26, 26, 35, 51, 126, 126, 128, 128, 184, 184, 226, 229, 265, 265, 279, 279, 280, 280, 311, 346, 353, 357], "ζ = 3/2": [11, 11, 13, 13, 23, 27, 27, 27, 53, 126, 126, 128, 128, 184, 184, 226, 229, 265, 265, 279, 279, 280, 280, 310, 346, 353, 357]}}, "density_of_states": {"bin_width_cm-1": 20, "percent_of_modes": [0, 1, 2, 3, 5, 8, 9, 10, 10, 10, 4, 4, 1, 7, 11, 6, 5, 3]}, "mean_frequency_cm-1": 198, "mean_frequency_by_element_cm-1": {"Mn": 201, "V": 255, "Se": 161, "S": 212}, "debye_temperature_of_the_mean_frequency_K": 379, "widest_gap_cm-1": 0, "zero_point_energy_meV_per_atom": 36.8, "vibrational_free_energy_meV_per_atom": {"50 K": 36, "100 K": 34, "200 K": 18, "298 K": -8, "600 K": -130, "1000 K": -351}, "vibrational_entropy_J_per_K_mol_atoms": {"50 K": 2.4, "100 K": 8.9, "200 K": 21.1, "298 K": 29.8, "600 K": 46.5, "1000 K": 59.0}, "isochoric_heat_capacity_J_per_K_mol_atoms": {"50 K": 5.4, "100 K": 13.7, "200 K": 20.8, "298 K": 22.9, "600 K": 24.4, "1000 K": 24.7}, "isochoric_specific_heat_at_298_K_J_per_g_K": 0.384, "mean_on_site_force_constant_N_per_m": {"Mn": 159, "V": 215, "Se": 140, "S": 96}, "rms_displacement_along_one_axis_at_298_K_Å": null, "rms_displacement_along_one_axis_at_0_K_Å": null, "rms_displacement_by_axis_at_298_K_Å": null}, "structure": {"cell": {"a": 3.332, "c": 55.571}, "sites": [["Mn", "3a", 0, 0, 0], ["V", "3a", 0, 0, 0.2239], ["V", "3a", 0, 0, 0.775], ["Se", "3a", 0, 0, 0.08], ["Se", "3a", 0, 0, 0.1369], ["Se", "3a", 0, 0, 0.8621], ["Se", "3a", 0, 0, 0.919], ["S", "3a", 0, 0, 0.3082], ["S", "3a", 0, 0, 0.3585]], "relaxed_in": "r²SCAN+rVV10", "starting_structure": "a calculated one from the Alexandria database"}, "ground_state": {"method": "r²SCAN+rVV10", "program": "dft", "energy_above_hull_meV_per_atom": 134, "magnetic_order": "ferrimagnetic", "kind_of_order_is_decided_in_this_method": false}, "notes_on_the_results": {"notes": ["The zone's boundary is listed only where a wave doubles the cell. The softest mode there has 74% of its kinetic energy on Se and 24% on V, and moves the atoms mostly perpendicular to c.", "The spectrum has no gap wider than 6 cm⁻¹.", "A mode at Γ or on the zone's boundary is too soft, beside the calculation's noise, to be sure of its frequency or that it's real, so the displacements are unsettled and may be far off, and the sums at 50 to 200 K are less sure than the rest.", "The remaining notes are on the crystal's structure and ground state.", "The crystal's relaxation began in space group P3m1 with 9 atoms in the primitive cell, and didn't keep that symmetry.", "The magnetic order is undecided, since the lowest states are too close to rank with confidence."]}, "run_times": {"this_property": ["r²SCAN+rVV10 single point, 74 runs (spin-polarised): from 21 s (9 atoms, 392 k-points) to 8.2 min (18 atoms, 676 k-points) on 16 vCPUs, summing to 2.8 h.", "phonopy, phonon spectrum and thermal properties from given force constants (9 atoms): 1 s on 4 vCPUs (AMD EPYC).", "phonopy, phonon density of states from given force constants (9 atoms): 1 s on 4 vCPUs (AMD EPYC).", "phonopy, phonon dispersion from given force constants (9 atoms): 1 s on 4 vCPUs (AMD EPYC).", "Together these used 44 vCPU-hours."]}}